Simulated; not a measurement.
{"material": "amorphous Ge₄₄Si₁₃S₃₀Te₁₃", "nominal_atomic_percent": {"Ge": 44.0, "S": 30.0, "Si": 13.0, "Te": 13.0}, "how_its_cells_were_made": "A learned potential (a NEP) cooled 6 melts of about 100 atoms (starting temperature 1200 K) at 0.7 K/ps, under 0.3 GPa, and another, PET-MAD, annealed them. VASP, in r²SCAN+rVV10 without spin, then relaxed each glass's atoms and volume at 0 K. The melts were cooled under a load, which was chosen to bring six trial glasses near their measured densities. So fast a quench leaves more disorder than a real glass has, and the composition may really crystallise or unmix.", "cell": "Number 1 of 6. One cell's values scatter about the glass's.", "atoms_in_the_cell": {"Ge": 44, "S": 30, "Si": 13, "Te": 13}, "structure": {"method": "A learned potential's quench, last relaxed in r²SCAN+rVV10 by our DFT code.", "cubic_cell_side_angstrom": 13.635, "positions_angstrom": {"Ge": [[10.94, 12.85, 11.86], [8.75, 6.77, 6.16], [7.65, 3.36, 1.28], [10.42, 1.27, 4.68], [0.18, 9.93, 11.14], [4.11, 3.84, 6.72], [7.57, 11.75, 5.25], [10.25, 7.15, 10.08], [9.09, 5.86, 8.37], [12.69, 0.11, 5.36], [11.44, 10.49, 11.52], [3.46, 12.11, 11.18], [0.23, 11.63, 5.94], [10.09, 3.64, 8.11], [8.49, 0.37, 6.07], [10.2, 10.36, 7.54], [8.02, 2.62, 7.07], [13.01, 5.19, 5.75], [1.09, 9.56, 0.01], [10.42, 13.29, 2.72], [3.34, 10.75, 13.24], [8.39, 9.32, 6.13], [9.32, 0.23, 10.3], [1.21, 11.97, 10.15], [12.43, 9.75, 6.69], [11.66, 3.13, 6.24], [6.63, 1.14, 2.03], [0.51, 5.92, 11.13], [5.33, 11.98, 9.57], [0.54, 3.38, 10.49], [1.92, 11.79, 7.77], [3.03, 2.41, 10.37], [13.6, 0.71, 0.29], [4.05, 6.79, 10.0], [11.13, 3.6, 12.42], [10.83, 6.06, 12.25], [9.97, 2.65, 10.35], [0.04, 8.96, 8.76], [4.08, 1.8, 8.14], [6.42, 3.98, 5.67], [11.09, 0.34, 0.45], [9.73, 2.35, 0.41], [4.17, 12.87, 7.55], [9.96, 9.59, 9.83]], "S": [[2.74, 3.6, 4.94], [13.58, 0.57, 3.18], [9.43, 6.27, 0.4], [5.42, 6.19, 0.47], [4.07, 3.57, 1.76], [10.92, 6.4, 5.31], [2.19, 7.36, 11.32], [1.32, 11.03, 4.03], [3.11, 1.13, 0.04], [0.23, 11.71, 0.73], [6.32, 9.98, 9.13], [11.61, 11.47, 3.4], [4.84, 9.16, 12.62], [6.44, 2.09, 8.82], [9.67, 9.26, 4.18], [13.23, 4.73, 3.46], [12.84, 6.96, 12.71], [7.59, 11.4, 12.18], [4.15, 8.87, 2.45], [6.14, 0.89, 12.18], [8.19, 3.79, 11.32], [7.36, 8.88, 1.51], [1.56, 6.58, 1.32], [4.71, 11.79, 1.18], [6.79, 5.64, 8.68], [12.66, 8.25, 2.96], [5.91, 2.04, 4.35], [7.66, 7.93, 11.72], [3.12, 0.59, 3.22], [1.98, 7.18, 4.53]], "Si": [[3.99, 0.7, 11.79], [0.42, 6.62, 3.14], [8.7, 8.22, 13.6], [7.06, 13.06, 10.9], [4.37, 0.19, 1.51], [11.52, 8.38, 4.78], [13.58, 12.09, 2.8], [6.61, 3.96, 9.96], [4.79, 5.49, 2.41], [3.93, 2.5, 3.6], [3.1, 7.02, 2.74], [7.77, 9.85, 10.71], [5.41, 8.3, 0.82]], "Te": [[13.61, 3.4, 13.23], [12.61, 6.52, 8.88], [6.69, 5.97, 4.05], [7.89, 12.43, 2.52], [2.55, 9.21, 7.9], [9.88, 3.41, 2.9], [4.93, 11.82, 5.33], [13.29, 0.33, 11.03], [4.56, 4.3, 11.39], [10.64, 9.79, 0.26], [10.31, 13.11, 7.89], [0.04, 1.73, 7.18], [2.65, 5.59, 7.98]]}}, "density": {"method": "The volume that VASP's r²SCAN+rVV10 gave after the learned potential's quench.", "known_error": "It was about 4% under the measured density in 32 chalcogenide glasses and films.", "g_per_cm3": 4.05}, "thermal_conductivity": {"method": "Calculated by the harmonic theory of Allen and Feldman, in r²SCAN+rVV10 without spin, by our plane-wave PAW DFT code. That relaxed the cell's atoms again at its volume, to 0.003 eV/Å, and found its force constants by perturbation theory, at 300 eV and Γ. They were interpolated to 4×4×4 wavevectors. The long-ranged forces of the Born charges are left out in this cell, where the filled and empty levels at that k-point, which may be a defect's, lie within 0.5 eV, and the levels there are smeared by 0.05 eV. A mode's diffusivity sums its couplings to the others by the heat flux, and we gave that sum's delta function a Gaussian's standard deviation of 0.56 meV, which is four spacings of the lower half of the modes. The modes have Bose–Einstein statistics, and the structure is frozen at every temperature. Anharmonicity, the long free paths of sound waves, any electrons' heat and a film's interfaces are left out.", "known_error": "It usually reads low, and it failed its check on changes. For about 35 chalcogenide glasses and films at room temperature, it gave a median of about 0.75 of the measured value, and 0.6 to 1.15 for eight in ten. Most bulk selenides read about 0.7, as did Ge₂Sb₂Te₅, the best-measured film, while one laboratory's films and two Te-rich glasses mostly read high. It followed the changes among bulk Ge–Ga–Se glasses, but among like tellurides it did worse than assuming none. Other temperatures are unchecked, and many such glasses soften or crystallise below 600 K.", "at_300_k_w_per_m_k": 0.234, "along_x_y_and_z_at_300_k_w_per_m_k": [0.237, 0.247, 0.217], "by_temperature_w_per_m_k": {"100 K": 0.197, "150 K": 0.217, "200 K": 0.226, "250 K": 0.231, "300 K": 0.234, "400 K": 0.237, "500 K": 0.238, "600 K": 0.239}}, "run_times": ["r²SCAN+rVV10 relaxation, perturbation theory and Allen–Feldman sums in our DFT code (100 atoms): 537 s on 16 vCPUs (AMD EPYC)."]}